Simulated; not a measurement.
{"formula": "Hg2Mo2TeO9", "space_group": "P2_1/c", "property": "band gap", "method": {"name": "HSE06, without phonons or spin–orbit coupling, but for the values that name the coupling", "program": "dft", "known_error": "In our tests on 25 oxides of early transition metals to which it gave 2 to 4 eV, HSE06 missed the measured gap, mostly an edge of absorption, by 0.4 eV on average, and was usually too wide."}, "notes": ["HSE06's band edges were sought on its k-mesh, at points where the ground state's bands lie at or near their edges, and where its own levels pointed to a narrower gap. So a place that symmetry doesn't fix is usually taken from those bands, and is only rough.", "The change that spin–orbit coupling makes to the gap is from HSE06 made self-consistent with it.", "Coordinates of k are in the reciprocal axes of the conventional cell."], "values": {"band_gap_eV": 2.93, "gap_type": "indirect", "valence_top_at": "zone-boundary point k = (0.5, 0, 0)", "conduction_bottom_at": "near k = (0.44, 0.28, −0.33)", "least_direct_gap_eV": 2.99, "least_direct_gap_at": "zone-boundary point k = (0.5, 0, 0)", "band_gap_with_spin_orbit_eV": 2.92, "least_direct_gap_with_spin_orbit_eV": 2.99}, "structure": {"cell": {"a": 9.625, "b": 7.745, "c": 11.361, "beta": 93.01}, "sites": [["Hg", "4e", 0.0457, 0.1502, 0.0749], ["Hg", "4e", 0.155, 0.5281, 0.3118], ["Mo", "4e", 0.2518, 0.0509, 0.3756], ["Mo", "4e", 0.3361, 0.7378, 0.5948], ["Te", "4e", 0.4264, 0.2124, 0.6959], ["O", "4e", 0.1079, 0.5738, 0.848], ["O", "4e", 0.1608, 0.7345, 0.1125], ["O", "4e", 0.1965, 0.2006, 0.4802], ["O", "4e", 0.2338, 0.1843, 0.234], ["O", "4e", 0.3458, 0.5051, 0.2217], ["O", "4e", 0.3435, 0.563, 0.5039], ["O", "4e", 0.3672, 0.5848, 0.979], ["O", "4e", 0.3771, 0.6236, 0.7489], ["O", "4e", 0.4507, 0.2077, 0.3558]], "relaxed_in": "r²SCAN", "starting_structure": "a calculated one from the Materials Cloud three-dimensional crystals database, as copied in the data set Massive Atomic Diversity"}, "ground_state": {"method": "r²SCAN", "program": "dft", "energy_above_hull_meV_per_atom": 3, "band_gap_eV": 2.29, "band_gap_with_spin_orbit_eV": 2.27, "magnetic_order": "none"}, "notes_on_the_results": {"notes": ["At their nearest, the two edges' k-points lie 0.30 Å⁻¹ apart."]}, "run_times": {"this_property": ["HSE06 single point with band energies, 2 runs (56 atoms): 51 s (8 k-points, bands at 1 k-point) and 3.4 min (12 k-points, bands at 7 k-points) on 32 vCPUs (Intel Xeon).", "HSE06+SOC single point with band energies (56 atoms, 8 k-points, bands at 1 k-point): 9.4 min on 32 vCPUs (Intel Xeon).", "Together these used 7.3 vCPU-hours."]}}